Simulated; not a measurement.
{"formula": "BaFeSn2F8", "space_group": "P-1", "property": "dielectric response", "method": {"name": "r²SCAN+U (U = 2.5 eV on Fe) finite displacements for the vibrations and the Born charges, by forces and Berry phases, and HSE06 perturbation theory for the electronic permittivity, at 0 K, in its magnetic order", "program": "dft", "known_error": "In our tests of this method on magnetic insulators in which HSE06 gave a value, most of them with a U, the electronic permittivity was typically 5% from the measured one (12 crystals, whose mean errors reached 10%), and the static one typically 7% (15, many measured at room temperature, whose mean errors reached 21%)."}, "notes": ["Perturbation theory here doesn't take r²SCAN with spin, so the electronic permittivity is HSE06's, on the same structure.", "The indices and the reflectance, at normal incidence, hold well below the gap and above the vibrations, and the polarisability is by Clausius and Mossotti's relation. A single permittivity is a mean over directions, and the single index and the reflectance follow from the mean electronic permittivity. The principal indices are listed lowest first, and the birefringence is their spread.", "Tensors have x along a and y in the plane of a and b, and a Born tensor is that of the atom at its site's listed position, with a row for each direction of the field. An element's sites are numbered in the structure's order.", "The listed frequencies are harmonic, at Γ and transverse, with each degenerate set given once. Stability away from Γ wasn't calculated.", "The values leave out spin–orbit coupling.", "The remaining notes are on the crystal's structure and ground state.", "In our tests on five chlorides and bromides, the gap in r²SCAN with a U was up to 1.5 eV too narrow. We have tested no fluoride, whose gap may be several eV too narrow.", "r²SCAN+U can choose the wrong magnetic order, or give one to a crystal that really has none."], "caution": "The crystal's structure or ground state is in some doubt; see the notes after the results.", "structure": {"cell": {"a": 4.797, "b": 5.232, "c": 7.884, "alpha": 90.58, "beta": 98.59, "gamma": 89.96}, "sites": [["Ba", "1a", 0, 0, 0], ["Fe", "1b", 0, 0, 0.5], ["Sn", "2i", 0.4357, 0.5241, 0.2642], ["F", "2i", 0.1882, 0.2357, 0.7153], ["F", "2i", 0.186, 0.1522, 0.3196], ["F", "2i", 0.3034, 0.6743, 0.5466], ["F", "2i", 0.435, 0.7513, 0.9097]], "relaxed_in": "r²SCAN+U (U = 2.5 eV on Fe)", "starting_structure": "a calculated one from the Alexandria database"}, "values": {"static_permittivity": 14.0, "electronic_permittivity": 2.86, "ionic_permittivity": 11.2, "refractive_index": 1.69, "principal_refractive_indices": [1.659, 1.684, 1.726], "birefringence": 0.066, "reflectance_below_the_gap": 0.066, "electronic_polarisability_Å3_per_formula_unit": 17.8, "static_permittivity_tensor": [[13.5, 3.7, -2.7], [3.7, 14.4, 0.2], [-2.7, 0.2, 14.1]], "electronic_permittivity_tensor": [[2.8, 0.03, 0.05], [0.03, 2.81, -0.03], [0.05, -0.03, 2.96]], "born_charges_e": [{"site": "Ba", "mean": 2.79, "tensor": [[2.86, -0.09, -0.05], [-0.22, 2.49, -0.02], [-0.04, 0.12, 3.01]]}, {"site": "Fe", "mean": 2.49, "tensor": [[2.33, 0.06, -0.16], [0.08, 2.61, -0.02], [-0.27, -0.1, 2.55]]}, {"site": "Sn", "mean": 2.89, "tensor": [[2.79, 0.32, -0.36], [0.36, 2.87, 0.12], [-0.3, 0.09, 3.02]]}, {"site": "F1", "mean": -1.37, "tensor": [[-1.9, -0.71, -0.14], [-0.74, -1.2, -0.19], [-0.15, -0.14, -1.0]]}, {"site": "F2", "mean": -1.39, "tensor": [[-1.12, -0.66, 0.35], [-0.55, -1.71, 0.28], [0.28, 0.23, -1.33]]}, {"site": "F3", "mean": -1.38, "tensor": [[-1.08, 0.57, -0.22], [0.52, -1.1, 0.23], [-0.25, 0.39, -1.97]]}, {"site": "F4", "mean": -1.39, "tensor": [[-1.27, 0.5, 0.48], [0.47, -1.41, -0.43], [0.59, -0.58, -1.5]]}], "infrared_active_frequencies_cm-1": [61, 72, 88, 89, 115, 140, 142, 157, 167, 184, 195, 209, 245, 252, 322, 325, 409, 468], "permittivity_that_each_adds": [1.59, 0.24, 1.01, 1.2, 1.37, 0.69, 0.13, 1.08, 1.54, 0.19, 0.46, 0.02, 0.11, 0.47, 0.27, 0.42, 0.18, 0.19], "other_optical_frequencies_cm-1": [59, 77, 96, 118, 139, 154, 163, 189, 217, 241, 253, 295, 363, 383, 465], "highest_polar_longitudinal_frequency_cm-1": 529}, "ground_state": {"method": "r²SCAN+U", "program": "dft", "energy_above_hull_meV_per_atom": 80, "magnetic_order": "ferromagnetic", "kind_of_order_is_decided_in_this_method": false}, "notes_on_the_results": {"notes": ["Of the 11.2 that the ions add to the mean permittivity, 1.59 comes from the vibration at 61 cm⁻¹ (kinetic energy 69% Ba and 19% F), 1.54 from that at 167 cm⁻¹ (66% F and 22% Sn) and 1.37 from that at 115 cm⁻¹ (39% F, 28% Ba and 27% Sn). The polar vibrations' mean frequency, weighted by what each adds and taken over inverse squares, is 104 cm⁻¹.", "The lowest optical vibration's kinetic energy is 95% F, and the highest one's 74% F and 22% Fe.", "The structure's symmetry forbids piezoelectricity.", "For comparison, the crystal was relaxed again and calculated wholly in PBEsol, with a U of 3.5 eV on Fe. Its volume there is the same. Its gap on the k-mesh is then 2.88 eV. That gives a mean electronic permittivity of 3.15 and a static one of 17.1, with the lowest vibration at 39 cm⁻¹. That relaxation, and any run in PBEsol with phonons or Berry phases, count in this record's times, but not in its values.", "The remaining notes are on the crystal's structure and ground state.", "The magnetic order is undecided, since the lowest states are too close to rank with confidence.", "The gap depends on the order: in r²SCAN+U and on the same k-points, another state, with opposed spins and no net moment, has a gap that is 0.07 eV wider."]}, "run_times": {"this_property": ["r²SCAN+U finite-difference Γ-point phonons with their ground state (12 atoms, 80 k-points, spin-polarised): 7.5 min on 16 vCPUs (Intel Xeon).", "r²SCAN+U single point with Berry-phase polarisation, 37 runs (12 atoms, 144 k-points, spin-polarised): 11 to 92 s each on 16 vCPUs, summing to 20 min.", "HSE06 single point (12 atoms, 24 k-points, spin-polarised): 2.8 min on 16 vCPUs (AMD EPYC).", "HSE06 DFPT permittivity and Born charges with their ground state (12 atoms, 24 k-points, further k-points of its own for the field's response, spin-polarised): 12 min on 16 vCPUs (Intel Xeon).", "PBEsol+U single point, 4 runs (12 atoms, spin-polarised): from 8 s (24 k-points, light settings) to 18 s (48 k-points) on 4 vCPUs (AMD EPYC), summing to 51 s.", "PBEsol+U single point (12 atoms, 192 k-points, spin-polarised): 15 s on 16 vCPUs (AMD EPYC).", "PBEsol+U search for the lowest filling of the orbitals, 2 runs (12 atoms, 12 k-points, spin-polarised, light settings): 8 s each on 4 vCPUs (AMD EPYC).", "PBEsol+U relaxation (12 atoms, 48 k-points, spin-polarised, 8 steps): 25 s on 16 vCPUs (AMD EPYC).", "PBEsol+U single point with band energies, 3 runs (12 atoms, 192 k-points, spin-polarised): from 17 s (bands at 15 k-points) to 30 s (bands at 187 k-points) on 16 vCPUs (AMD EPYC), summing to 67 s.", "PBEsol+U DFPT Γ-point phonons, permittivity and Born charges with their ground state (12 atoms, 80 k-points, 320-point k-mesh for the field's response in a reduced basis, 600-point k-mesh for the sum of the electric susceptibility, spin-polarised): 16 min on 16 vCPUs (Intel Xeon).", "Together these used 16 vCPU-hours."]}}